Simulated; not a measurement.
{"material": "amorphous Ge₄₃Te₃₆S₂₁", "family": "selector and phase-change alloys", "design": {"base": "Ge", "second": "S", "second_percent": 21, "third": "Te", "third_percent": 36, "fourth": null, "fourth_percent": 0}, "nominal_atomic_percent": {"Ge": 43.0, "S": 21.0, "Te": 36.0}, "method": "One cell of this glass, which learned potentials quenched from the melt and DFT then relaxed. One cell's values scatter about the glass's. The melts were cooled under a load, which was chosen to bring six trial glasses near their measured densities. So fast a quench leaves more disorder than a real glass has, and the composition may really crystallise or unmix. The cells were relaxed in r²SCAN+rVV10 at one k-point, without spin, first by VASP and then more tightly by our DFT code, which moved this cell's atoms by up to 0.03 Å. The density, the neighbours, the spectrum and HSE06's levels are our DFT code's, of the cells as it left them. The moduli, the formation energy and any dielectric constant are VASP's, of the cells as VASP had left them. A cell counts as relaxed if no force is over 0.15 eV/Å. A learned potential proposes how the ions follow a strain or a field, and directions in which it slides are pinned. That can leave one cell's modulus a fifth too high. The moduli are Voigt's averages, an upper bound. Neighbours are counted within 0.4 Å of the sum of their covalent radii but not across four-membered rings, and their means are over the atoms. The mean bond length averages each kind of bond's median. The formation energy is from the elements' crystals and molecules, whose runs had their own cutoff and k-meshes, with no correction. The electrons' responses are plain r²SCAN's. The spectrum is our DFT code's, of independent electrons on a 2×2×2 mesh, with the empty bands raised by HSE06's shift. Tauc's line is fitted where α is 100,000 to 400,000 per cm. The index is at 1550 nm, from that spectrum alone. The index leaves out the defects' absorption, below the Tauc gap or under 0.25 eV in r²SCAN. From that cut up to the foot of the range of Tauc's fit, or to 0.2 eV above the cut if that is higher, ε₂ is capped by a curve of Tauc's form, (1 − cut/E)², which is scaled to meet the spectrum there, so that ε₂ falls to zero with no step. That shape is a choice. The cut, and the share of ε₂ that the cap keeps, are the whole glass's. A nearly gapless cell's index can be a fifth from the others'. In plain r²SCAN this cell's gap is 0.29 eV at Γ, but 0.05 eV on the spectrum's mesh, so a gap at Γ overstates its band gap.", "check_against_measurements": {"summary": "Against measurements on chalcogenide films and glasses, this method's mean error, and its root-mean-square error in a change, were: density 3% low and 4% (32 cases, and 1 with no value); Young's modulus 14% low and 20% (32 cases); index 7% high and 11% (18 cases); dielectric constant κ 4% high and 24% (8 cases, and 2 with no value); Tauc gap 22% low and 29% (27 cases). Over amorphous materials of all sorts, they were 1% high and 2% for 50 bond lengths, and 1% high and 13% for 53 coordination numbers. Between like materials the Tauc gap did no better than predicting no change. There were too few cases to judge dielectric constant κ. No formation energy or thermal conductivity was compared. The check didn't have the cap on the spectrum, or our DFT code's relaxation, spectra and levels, so the errors with those are untested.", "properties": {"density": {"bar": "met", "least_change_taken_as_resolved": "10%"}, "Young's modulus": {"bar": "missed, with an error in a change of 20%, against a bar of 13% and 44% for predicting no change", "least_change_taken_as_resolved": "22%"}, "refractive index": {"bar": "missed, with an error in a change of 11%, against a bar of 3.5% and 22% for predicting no change", "least_change_taken_as_resolved": "13%"}, "mean bond length": {"bar": "missed, with an error in a change of 2.7% among films, against a bar of 2% and 22% for predicting no change", "least_change_taken_as_resolved": "4%"}, "mean coordination number": {"bar": "missed, with an error in a change of 13% (15% among films), against a bar of 10% and 69% for predicting no change", "least_change_taken_as_resolved": "17%"}}, "failed": {"Tauc gap, between like materials": "an error in a change of 29%, against a bar of 9% and 24% for predicting no change"}}, "atoms_in_the_cell": {"Ge": 43, "S": 21, "Te": 36}, "density_g_per_cm3": 4.774, "youngs_modulus_gpa": null, "mean_coordination": 2.84, "mean_bond_length_angstrom": 2.553, "formation_energy_ev_per_atom": -0.033, "refractive_index": 3.751, "tauc_gap_ev": 0.663, "bulk_modulus_gpa": null, "shear_modulus_gpa": null, "hse06_gap_between_levels_at_gamma_ev": 0.441, "failures": ["It gave no response to a field. As VASP had left it, its gap in r²SCAN is under 0.25 eV, which is too narrow for a finite field."], "structure_from_the_learned_potential": {"cubic_cell_side_angstrom": 14.177, "positions_angstrom": {"Ge": [[4.499, 4.406, 11.363], [0.09, 10.1, 1.488], [11.634, 7.2, 10.772], [0.498, 8.082, 4.113], [0.735, 1.527, 1.352], [11.392, 13.195, 7.49], [8.901, 6.278, 13.08], [6.99, 11.919, 9.955], [6.707, 3.819, 0.879], [5.357, 0.258, 12.823], [7.743, 4.051, 5.911], [1.495, 6.179, 6.693], [7.861, 9.349, 2.647], [10.166, 10.04, 8.651], [10.166, 10.286, 5.138], [0.758, 1.988, 11.819], [3.325, 9.381, 6.965], [6.123, 8.179, 8.738], [0.732, 3.53, 4.451], [4.602, 1.586, 5.4], [12.136, 6.452, 0.916], [9.813, 2.318, 3.297], [0.605, 4.109, 13.165], [8.991, 13.736, 10.737], [1.669, 13.96, 5.012], [2.989, 9.072, 9.53], [4.042, 0.329, 10.562], [13.21, 11.814, 4.385], [7.367, 7.439, 5.967], [3.218, 10.83, 11.241], [11.611, 0.19, 1.91], [11.097, 10.502, 11.786], [9.802, 4.749, 8.61], [6.198, 1.933, 2.471], [1.029, 6.324, 10.067], [4.262, 9.624, 4.323], [11.645, 12.207, 0.69], [3.874, 12.138, 7.755], [3.811, 12.888, 1.97], [9.64, 4.851, 2.72], [10.648, 2.319, 9.103], [1.505, 11.662, 0.125], [13.282, 0.282, 10.738]], "S": [[0.805, 8.504, 10.019], [0.932, 10.369, 3.612], [9.029, 10.975, 6.973], [12.043, 10.356, 1.9], [5.696, 10.673, 8.415], [11.918, 5.144, 2.688], [9.53, 6.072, 10.932], [2.52, 5.623, 8.558], [4.711, 7.557, 6.936], [4.135, 2.313, 3.19], [4.55, 7.75, 10.449], [9.551, 0.963, 1.447], [0.396, 12.626, 6.19], [6.635, 5.537, 4.69], [12.798, 1.629, 0.636], [2.091, 9.938, 12.92], [11.53, 11.667, 9.523], [12.306, 10.208, 5.762], [0.764, 14.072, 2.913], [1.21, 8.396, 6.47], [6.526, 9.234, 4.648]], "Te": [[2.002, 1.948, 6.405], [1.992, 12.835, 10.049], [2.372, 5.9, 12.331], [9.216, 3.871, 14.173], [1.316, 4.054, 1.509], [2.144, 0.568, 13.552], [10.211, 8.092, 0.247], [6.412, 6.31, 1.665], [12.917, 1.356, 8.149], [4.614, 3.027, 13.706], [7.616, 1.613, 4.724], [8.528, 9.666, 10.628], [9.12, 0.448, 8.064], [4.589, 10.304, 1.746], [7.344, 1.49, 11.56], [9.502, 11.969, 13.446], [10.3, 4.245, 5.914], [13.04, 5.011, 9.693], [10.99, 1.434, 11.61], [5.425, 0.146, 8.366], [6.41, 7.024, 13.175], [11.283, 7.809, 8.119], [2.713, 2.593, 10.134], [13.363, 12.273, 12.934], [11.78, 0.992, 4.388], [9.643, 7.897, 4.259], [0.284, 7.564, 0.857], [12.316, 4.932, 13.005], [9.08, 11.79, 3.357], [3.087, 7.368, 3.239], [4.135, 13.048, 4.756], [5.547, 11.514, 12.234], [13.443, 5.168, 5.983], [7.141, 4.151, 8.392], [6.387, 13.713, 1.464], [3.06, 5.08, 4.901]]}}, "structure_relaxed_by_dft": {"cubic_cell_side_angstrom": 14.29, "positions_angstrom": {"Ge": [[4.528, 4.521, 11.446], [14.28, 10.23, 1.483], [11.648, 7.237, 10.801], [0.378, 8.206, 4.165], [0.744, 1.428, 1.317], [11.501, 13.132, 7.497], [8.909, 6.298, 13.083], [7.081, 12.025, 10.023], [6.703, 3.963, 0.923], [5.533, 0.322, 13.032], [7.855, 4.096, 5.933], [1.5, 6.336, 6.812], [7.867, 9.665, 2.682], [10.305, 10.136, 8.772], [10.254, 10.385, 5.217], [0.811, 2.015, 11.884], [3.232, 9.561, 7.178], [6.123, 8.233, 8.775], [1.174, 3.662, 4.503], [4.657, 1.557, 5.376], [12.267, 6.476, 0.821], [9.936, 2.398, 3.257], [0.643, 4.085, 13.314], [9.19, 13.672, 10.77], [1.656, 14.052, 4.971], [2.956, 9.217, 9.75], [4.107, 0.314, 10.668], [13.307, 11.91, 4.44], [7.672, 7.518, 5.951], [3.204, 11.035, 11.404], [11.689, 0.156, 1.892], [10.8, 10.121, 12.372], [9.903, 4.55, 8.655], [6.257, 2.042, 2.513], [0.983, 6.435, 10.216], [4.3, 9.659, 4.381], [11.621, 12.254, 0.702], [3.998, 12.173, 7.879], [3.96, 13.01, 1.985], [9.675, 4.932, 2.645], [10.687, 2.109, 9.128], [1.236, 12.041, 0.173], [13.449, 0.286, 10.845]], "S": [[0.768, 8.626, 10.189], [0.917, 10.46, 3.604], [9.056, 10.9, 7.07], [12.052, 10.416, 1.939], [5.774, 10.744, 8.514], [11.952, 5.273, 2.655], [9.557, 6.051, 10.973], [2.485, 5.768, 8.695], [4.669, 7.838, 6.971], [4.167, 2.352, 3.211], [4.559, 7.855, 10.499], [9.665, 1.006, 1.424], [0.451, 12.695, 6.199], [6.824, 5.643, 4.71], [12.956, 1.454, 0.519], [2.168, 10.33, 13.214], [11.628, 11.819, 9.494], [12.404, 10.275, 5.807], [0.735, 14.063, 2.875], [1.152, 8.548, 6.553], [6.57, 9.211, 4.663]], "Te": [[2.068, 1.868, 6.449], [2.047, 12.866, 9.872], [2.376, 5.942, 12.473], [9.184, 3.908, 14.222], [1.251, 3.974, 1.593], [2.246, 0.558, 13.606], [10.224, 8.105, 0.235], [6.491, 6.489, 1.67], [13.027, 1.196, 8.246], [4.699, 3.131, 13.782], [7.704, 1.7, 4.735], [8.576, 9.685, 10.707], [9.162, 0.211, 8.094], [4.833, 10.452, 1.841], [7.388, 1.364, 11.415], [9.37, 11.941, 13.761], [10.415, 4.233, 5.96], [13.108, 5.179, 9.677], [11.083, 1.336, 11.677], [5.481, 0.097, 8.424], [6.411, 7.07, 13.259], [11.379, 7.904, 8.186], [2.791, 2.638, 10.223], [13.266, 12.256, 12.979], [11.945, 1.103, 4.319], [9.766, 8.043, 4.198], [0.274, 7.676, 0.85], [12.475, 4.881, 13.077], [9.132, 12.032, 3.591], [2.994, 7.382, 3.327], [4.121, 13.123, 4.748], [5.59, 11.722, 12.284], [13.733, 5.207, 5.841], [7.216, 4.088, 8.42], [6.543, 13.895, 1.585], [3.301, 5.313, 5.189]]}}, "structure_as_vasp_had_left_it": {"cubic_cell_side_angstrom": 14.303, "positions_angstrom": {"Ge": [[4.545, 4.521, 11.463], [14.285, 10.249, 1.482], [11.663, 7.241, 10.81], [0.38, 8.209, 4.141], [0.746, 1.429, 1.317], [11.504, 13.137, 7.494], [8.914, 6.298, 13.094], [7.072, 12.041, 10.027], [6.716, 3.969, 0.931], [5.545, 0.337, 13.062], [7.863, 4.108, 5.944], [1.504, 6.353, 6.81], [7.875, 9.686, 2.677], [10.309, 10.14, 8.784], [10.261, 10.398, 5.222], [0.811, 2.016, 11.885], [3.228, 9.565, 7.203], [6.133, 8.226, 8.774], [1.185, 3.67, 4.506], [4.668, 1.564, 5.396], [12.275, 6.481, 0.823], [9.95, 2.405, 3.268], [0.646, 4.084, 13.326], [9.195, 13.674, 10.771], [1.662, 14.068, 4.98], [2.957, 9.213, 9.763], [4.103, 0.301, 10.697], [13.314, 11.929, 4.441], [7.686, 7.532, 5.953], [3.202, 11.036, 11.411], [11.7, 0.16, 1.895], [10.808, 10.124, 12.384], [9.902, 4.56, 8.674], [6.269, 2.051, 2.529], [0.987, 6.425, 10.223], [4.306, 9.681, 4.378], [11.624, 12.271, 0.698], [3.994, 12.173, 7.881], [3.966, 13.028, 1.988], [9.682, 4.941, 2.65], [10.691, 2.111, 9.138], [1.24, 12.042, 0.166], [13.462, 0.277, 10.847]], "S": [[0.766, 8.62, 10.195], [0.914, 10.476, 3.602], [9.058, 10.905, 7.078], [12.054, 10.433, 1.943], [5.776, 10.748, 8.514], [11.964, 5.266, 2.655], [9.57, 6.048, 10.98], [2.488, 5.763, 8.694], [4.67, 7.85, 6.967], [4.174, 2.358, 3.229], [4.567, 7.845, 10.501], [9.672, 1.014, 1.431], [0.452, 12.706, 6.205], [6.836, 5.654, 4.709], [12.966, 1.463, 0.521], [2.149, 10.319, 13.213], [11.626, 11.833, 9.503], [12.414, 10.292, 5.816], [0.752, 14.074, 2.875], [1.155, 8.568, 6.558], [6.58, 9.224, 4.659]], "Te": [[2.067, 1.87, 6.463], [2.038, 12.864, 9.874], [2.382, 5.945, 12.485], [9.194, 3.905, 14.233], [1.258, 3.973, 1.599], [2.249, 0.561, 13.617], [10.225, 8.108, 0.241], [6.503, 6.5, 1.67], [13.032, 1.198, 8.246], [4.703, 3.131, 13.81], [7.715, 1.703, 4.753], [8.579, 9.686, 10.717], [9.163, 0.215, 8.094], [4.85, 10.465, 1.829], [7.392, 1.372, 11.413], [9.368, 11.945, 13.776], [10.426, 4.246, 5.973], [13.12, 5.172, 9.681], [11.088, 1.323, 11.689], [5.495, 0.077, 8.457], [6.412, 7.074, 13.265], [11.392, 7.911, 8.19], [2.804, 2.636, 10.227], [13.272, 12.271, 12.985], [11.964, 1.107, 4.326], [9.786, 8.052, 4.201], [0.273, 7.683, 0.873], [12.492, 4.898, 13.08], [9.142, 12.054, 3.599], [3.005, 7.392, 3.32], [4.13, 13.136, 4.761], [5.584, 11.732, 12.295], [13.75, 5.229, 5.824], [7.207, 4.111, 8.43], [6.554, 13.914, 1.597], [3.314, 5.328, 5.196]]}}, "notes_on_the_results": {"why_null": "Values of youngs_modulus_gpa, bulk_modulus_gpa and shear_modulus_gpa that aren't known to be sound are left out."}, "run_times": ["melt and quench on a learned NEP in LAMMPS, and an anneal on PET-MAD-S 1.6, 6 runs (100 atoms): 740 to 1,428 s each on 4 vCPUs (AMD EPYC, Intel Xeon).", "r²SCAN+rVV10 relaxation in our DFT code, 6 runs (100 atoms): 47 to 97 s each on 8 vCPUs (AMD EPYC).", "r²SCAN optical spectrum and HSE06 levels in our DFT code, 6 runs (100 atoms): 101 to 163 s each on 16 vCPUs (AMD EPYC, Intel Xeon)."]}